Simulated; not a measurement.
{"formula": "WFeNi2", "space_group": "I-4m2", "property": "magnetic ground state among collinear orders", "method": {"name": "r²SCAN", "program": "dft", "known_error": "On metals of V to Ni other than oxides and halides in our tests, it told rightly whether a magnet has a net moment or is an antiferromagnet in 82 of 96, made strong magnets' net moments 14% too large on average, and gave moments to 13 of 22 that have no magnetic order. Its competing phases and elements may have used any of our builds. Put on one zero, their energies agreed within 0.13 meV per atom in nine of ten, but about one magnetic run in fifty ended in another state."}, "notes": ["The moments are spins alone, and a site's is that within a sphere whose radius is about 0.4 of its atom's shortest bond.", "A label such as Ni1 counts that element's sites, in the structure's order.", "The values with spin–orbit coupling rest on a further run, with no atom moved and the spins started along c. All the others leave it out.", "Moments that are too large can reverse the polarisation's sign, as they do in iron.", "r²SCAN puts the magnetic metals Cr, Fe and Co too low in energy beside many of their compounds, so one that has been made can seem unstable, most of all where that element is among its competing phases.", "In our tests r²SCAN made most magnetic metals' net moments too large, a few by over half. A weak moment can be several times too large, and even a large one may not be real."], "caution": "Some of these results are doubtful; see the notes after them.", "structure": {"cell": {"a": 3.643, "c": 7.146}, "sites": [["W", "2a", 0, 0, 0], ["Fe", "2c", 0, 0.5, 0.25], ["Ni", "2b", 0, 0, 0.5], ["Ni", "2d", 0, 0.5, 0.75]], "relaxed_in": "r²SCAN", "starting_structure": "a calculated one from the Alexandria database"}, "values": {"magnetic_order": "ferromagnetic", "kind_of_order_is_decided_in_this_method": true, "net_moment_μB_per_formula_unit": 1.13, "magnetisation_T": 0.28, "site_moments_μB": {"W": -0.48, "Fe": 1.98, "Ni1": 0.08, "Ni2": -0.2}, "spin_polarisation_at_fermi_level_percent": -55, "with_spin_orbit": {"sizes_of_spin_moments_μB": {"W": 0.47, "Fe": 1.98, "Ni": {"from": 0.08, "to": 0.19}}, "net_spin_moment_μB_per_formula_unit": 1.16}, "without_it_on_the_same_k_points": {"sizes_of_spin_moments_μB": {"W": 0.48, "Fe": 1.98, "Ni": {"from": 0.08, "to": 0.21}}, "net_spin_moment_μB_per_formula_unit": 1.13}, "list_of_orders": [{"order": "parallel spins", "energy_meV_per_magnetic_atom": 0}, {"order": "spins opposed in none of the Fe–Fe pairs at 3.64 Å and half at 4.41 Å", "energy_meV_per_magnetic_atom": 17.4}, {"order": "spins opposed in half of the Fe–Fe pairs at 3.64 Å and half at 4.41 Å", "energy_meV_per_magnetic_atom": 51}, {"order": "spins opposed in half of the Fe–Fe pairs at 3.64 Å and 1/4 at 4.41 Å", "energy_meV_per_magnetic_atom": 58}, {"order": "spins opposed in all of the Fe–Fe pairs at 3.64 Å and half at 4.41 Å", "energy_meV_per_magnetic_atom": 86}]}, "ground_state": {"method": "r²SCAN", "program": "dft", "energy_above_hull_meV_per_atom": 188}, "notes_on_the_results": {"notes": ["By their coarse meshes of k-points, the list's energies can be several meV off.", "The polarisation is averaged over about 0.1 eV, and is negative since it favours the minority spin.", "The opposed moments on W are too small to count in the order's name, and over 0.5 μB they would make it ferrimagnetic.", "This is the lowest state found from 14 collinear starts. The list's distances and energies, per Fe, are from rougher runs with fewer k-points, on the structure relaxed from parallel spins. With the two compared states relaxed and with the full k-points, the best other state of short period (spins opposed in half of the pairs at 3.64 Å and half at 4.41 Å) lies 47 meV per Fe higher. An order that turns over less often, as with two layers up and two down, or unevenly, as with one spin in four, lies closer to parallel spins, at +17.3 meV per Fe with the full k-points, but isn't counted as the best other state. The list leaves out further states, from +67 up."]}}